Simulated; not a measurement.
{"formula": "Nb3AuSn", "space_group": "P2_1/m", "property": "Bader charges", "method": {"name": "r²SCAN, with Bader's analysis of the density", "program": "our DFT code", "known_error": "In our tests on over 100 crystals, our DFT code's and VASP's mean charges of an element differed by 0.01 e in the median, and by about 0.3 e at most, in perchlorates, where our DFT code's match a calculation with all the electrons."}, "notes": ["A Bader charge is not an oxidation state: in a salt it's usually smaller, and in an alloy it also counts how the atoms share the space.", "Our own script averages the atoms' charges, and gives any maximum of the density on a bond between two like atoms of a non-metal or metalloid to those atoms.", "Electrons between the atoms, as in an electride, count as an atom's unless the density has a maximum there.", "The values leave out spin–orbit coupling."], "values": {"mean_charges_e": {"Nb": 0.56, "Au": -1.13, "Sn": -0.56}, "mean_basin_volumes_Å3": {"Nb": 16.5, "Au": 21.5, "Sn": 21.5}}, "structure": {"cell": {"a": 6.999, "b": 3.64, "c": 7.272, "beta": 92.92}, "sites": [["Nb", "2e", 0.03, 0.25, 0.1526], ["Nb", "2e", 0.2542, 0.25, 0.745], ["Nb", "2e", 0.4591, 0.25, 0.3492], ["Au", "2e", 0.8533, 0.25, 0.5469], ["Sn", "2e", 0.667, 0.25, 0.9412]], "relaxed_in": "r²SCAN", "starting_structure": "a calculated one from the Alexandria database"}, "ground_state": {"method": "r²SCAN", "program": "our DFT code", "energy_above_hull_meV_per_atom": 95, "magnetic_order": "none"}, "run_times": {"this_property": ["Our DFT code, r²SCAN single point with Bader charges (10 atoms, 500 k-points): 16 s on 16 vCPUs (AMD EPYC)."]}}